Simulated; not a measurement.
{"formula": "Sr3MnSn2O9", "space_group": "P-3m1", "property": "relaxed structure and formation energy", "method": {"name": "r²SCAN+U (U = 1.7 eV on Mn)", "program": "dft", "known_error": "On oxides and halides with a U in our tests, it missed measured formation enthalpies by 0.03 eV per atom and volumes by 1% on average. Its competing phases and elements may have used one too. Put on one zero, their energies agreed within 0.13 meV per atom in nine of ten, but about one magnetic run in fifty ended in another state."}, "notes": ["A learned potential took the relaxation's first steps, and DFT finished it. No distortion of lower symmetry was looked for, except any that an order of spins or orbitals brings, so the crystal may be unstable against one.", "The values with spin–orbit coupling rest on a further run, with no atom moved and the spins started along c. All the others leave it out.", "The hull is built from a list of measured and predicted phases of these elements, in the same method. Most of those were relaxed by a learned potential and then loosely by DFT, which in a few left the potential's cell as it was.", "The energies of the metals with a U, and of O₂, F₂ and Cl₂, each have a shift that is fitted to measured formation enthalpies.", "A label such as Sr1 counts that element's sites, in the structure's order.", "The formation energy is relative to fcc Sr (ferromagnetic in r²SCAN, unlike the real metal; the moments lower that metal by about 8 meV per Sr atom), Mn's fitted energy, grey Sn and O₂'s fitted energy.", "Our list of phases has no other structure of this formula, so none was compared.", "Its gap is called direct or indirect in the zone of the magnetic cell, which is twice as large as the crystal's primitive cell and folds its bands.", "In our tests on oxides, the gap in r²SCAN with a U missed measured ones by 0.5 eV on average, and was about as often too wide as too narrow.", "r²SCAN+U can choose the wrong magnetic order, or give one to a crystal that really has none."], "values": {"formation_energy_eV_per_atom": -2.521, "energy_above_hull_meV_per_atom": 42, "band_gap_eV": 1.53, "gap_is_direct": false, "least_direct_gap_eV": 1.84, "density_g_per_cm3": 6.17, "volume_Å3_per_atom": 12.54, "magnetic_order": "antiferromagnetic", "kind_of_order_is_decided_in_this_method": true, "net_moment_μB_per_formula_unit": 0.0, "formation_energy_with_spin_orbit_eV_per_atom": -2.518, "band_gap_with_spin_orbit_eV": 1.53, "dimensions_of_bonding": 3, "is_polar": false, "nearest_neighbours_Å": {"Mn–O": 1.91, "Sn–O": 2.01, "Sr–O": 2.77}, "neighbours": {"Sr1": "12 O (6 at 2.81 and 6 at 2.82 Å) [SrO₁₂ cuboctahedron]", "Sr2": "12 O (3 at 2.77, 6 at 2.81 and 3 at 2.84 Å) [SrO₁₂ cuboctahedron]", "Mn": "6 O at 1.91 Å [MnO₆ octahedron]", "Sn": "6 O (3 at 2.01 and 3 at 2.04 Å) [SnO₆ octahedron]", "O1": "2 Sn at 2.01 Å (180° apart) and 4 Sr (2 at 2.81 and 2 at 2.84 Å)", "O2": "1 Mn at 1.91 Å, 1 Sn at 2.04 Å (Mn–O–Sn 179°) and 4 Sr (1 at 2.77, 2 at 2.81 and 1 at 2.82 Å)"}, "shortest_distances_of_other_pairs_Å": {"Sr–Sn": 3.36, "Sr–Mn": 3.43, "Sr–Sr": 3.94, "Mn–Sn": 3.94}, "lowest_mixture_of_other_formulas": [{"formula": "SrSnO3", "space_group": "Pnma", "share_of_atoms": 0.667, "formation_energy_eV_per_atom": -2.571, "structure_is_from": "the Materials Project"}, {"formula": "SrMnO3", "space_group": "C222_1", "share_of_atoms": 0.333, "formation_energy_eV_per_atom": -2.551, "structure_is_from": "the Materials Project"}], "energy_above_that_mixture_meV_per_atom": 42}, "structure": {"cell": {"a": 5.617, "c": 6.883}, "sites": [["Sr", "1a", 0, 0, 0], ["Sr", "2d", "1/3", "2/3", 0.3381], ["Mn", "1b", 0, 0, 0.5], ["Sn", "2d", "1/3", "2/3", 0.8263], ["O", "3e", 0.5, 0, 0], ["O", "6i", 0.1606, 0.8394, 0.6588]], "relaxed_in": "r²SCAN+U (U = 1.7 eV on Mn)", "before_relaxation": {"source": "a calculated one from the Alexandria database", "space_group": "P-3m1", "cell": {"a": 5.696, "c": 6.975}, "sites": [["Sr", "1a", 0, 0, 0], ["Sr", "2d", "1/3", "2/3", 0.3387], ["Mn", "1b", 0, 0, 0.5], ["Sn", "2d", "1/3", "2/3", 0.8268], ["O", "3e", 0.5, 0, 0], ["O", "6i", 0.161, 0.839, 0.6594]]}}, "notes_on_the_results": {"notes": ["Through its 12 O, Sr1 shares faces with 6 Sr, 2 Mn and 6 Sn, and corners with 12 Sr. Through its 12 O, Sr2 shares faces with 6 Sr, 3 Mn and 5 Sn, and corners with 12 Sr. Through its 6 O, Mn shares faces with 8 Sr, and corners with 6 Sn. Through its 6 O, Sn shares faces with 8 Sr, and corners with 3 Mn and 3 Sn (Sn–O–Sn 180°).", "Occupations of the d shells' natural orbitals, out of 1 for each spin, with U = 1.7 eV on Mn: Mn, majority 0.99 × 3, 0.47 × 2 and minority 0.31 × 2, 0.14 × 3."]}, "run_times": {"relaxation_and_ground_state": ["The learned potential PET-OMat, first guess at the structure, which DFT may not use (15 atoms): 14 s on 4 vCPUs (AMD EPYC).", "r²SCAN+U single point, 3 runs (spin-polarised): from 12 s (15 atoms, 4×4×4 k-mesh, light settings) to 18 s (30 atoms, 32 k-points, light settings) on 4 vCPUs (AMD EPYC), summing to 44 s.", "r²SCAN+U single point, 4 runs (spin-polarised): from 10 s (30 atoms, 32 k-points, light settings) to 30 s (30 atoms, 144 k-points) on 16 vCPUs (AMD EPYC), summing to 61 s.", "r²SCAN+U relaxation (15 atoms, 4×4×4 k-mesh, spin-polarised, 5 steps): 9 s on 16 vCPUs (AMD EPYC).", "r²SCAN+U single point (15 atoms, 4×4×4 k-mesh, light settings): 9 s on 4 vCPUs (AMD EPYC).", "r²SCAN+U single point with band energies, 4 runs (30 atoms, spin-polarised): from 14 s (18 k-points, bands at 14 k-points) to 66 s (144 k-points, bands at 68 k-points) on 16 vCPUs (AMD EPYC), summing to 3.0 min.", "r²SCAN+U+SOC single point with band energies (30 atoms, 18 k-points, bands at 14 k-points): 3.0 min on 16 vCPUs (AMD EPYC).", "Together these used 2.0 vCPU-hours."]}}